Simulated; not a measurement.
{"formula": "SrCa2Se3", "space_group": "Immm", "property": "relaxed structure and formation energy", "method": {"name": "r²SCAN+rVV10", "program": "dft", "known_error": "On compounds with a large volume per atom in our tests, it missed measured formation enthalpies by 0.06 eV per atom and volumes by 1.7% on average. Its competing phases and elements may have used one too. Put on one zero, their energies agreed within 0.13 meV per atom in nine of ten, but about one magnetic run in fifty ended in another state."}, "notes": ["A learned potential took the relaxation's first steps, and DFT finished it. No distortion of lower symmetry was looked for, except any that an order of spins or orbitals brings, so the crystal may be unstable against one.", "The hull is built from a list of measured and predicted phases of these elements, in the same method. Most of those were relaxed by a learned potential and then loosely by DFT, which in a few left the potential's cell as it was.", "A label such as Se1 counts that element's sites, in the structure's order.", "The formation energy is relative to fcc Sr (ferromagnetic in r²SCAN+rVV10, unlike the real metal; the moments lower that metal by about 8 meV per Sr atom), fcc Ca and trigonal Se.", "The gap in r²SCAN+rVV10 is typically 20 to 30% too narrow, by our tests."], "structure": {"cell": {"a": 4.253, "b": 6.04, "c": 12.774}, "sites": [["Sr", "2a", 0, 0, 0], ["Ca", "4i", 0, 0, 0.3337], ["Se", "2d", 0.5, 0, 0.5], ["Se", "4j", 0.5, 0, 0.174]], "relaxed_in": "r²SCAN+rVV10", "before_relaxation": {"source": "a calculated one from the Alexandria database", "space_group": "Immm", "cell": {"a": 4.292, "b": 6.1, "c": 12.888}, "sites": [["Sr", "2a", 0, 0, 0], ["Ca", "4i", 0, 0, 0.3335], ["Se", "2d", 0.5, 0, 0.5], ["Se", "4j", 0.5, 0, 0.1741]]}}, "values": {"formation_energy_eV_per_atom": -2.339, "energy_above_hull_meV_per_atom": 15, "cohesive_energy_eV_per_atom": 4.75, "band_gap_eV": 2.49, "gap_is_direct": false, "least_direct_gap_eV": 3.09, "density_g_per_cm3": 4.1, "volume_Å3_per_atom": 27.34, "magnetic_order": "none", "dimensions_of_bonding": 3, "is_polar": false, "nearest_neighbours_Å": {"Ca–Se": 2.95, "Sr–Se": 3.02}, "neighbours": {"Sr": "6 Se (2 at 3.02 and 4 at 3.08 Å) [SrSe₆ octahedron]", "Ca": "6 Se (2 at 2.95, 2 at 3.01 and 2 at 3.02 Å) [CaSe₆ octahedron]", "Se1": "4 Ca at 3.01 Å and 2 Sr at 3.02 Å", "Se2": "4 Ca (2 at 2.95 and 2 at 3.02 Å) and 2 Sr at 3.08 Å"}, "lowest_mixture_of_other_formulas": [{"formula": "CaSe", "space_group": "Fm-3m", "share_of_atoms": 0.667, "formation_energy_eV_per_atom": -2.337, "structure_is_from": "the Materials Project"}, {"formula": "SrSe", "space_group": "Fm-3m", "share_of_atoms": 0.333, "formation_energy_eV_per_atom": -2.388, "structure_is_from": "the Materials Project"}], "energy_above_that_mixture_meV_per_atom": 15}, "notes_on_the_results": {"notes": ["Through its 6 Se, Sr shares edges with 2 Sr and 10 Ca, and corners with 2 Sr (Sr–Se–Sr 180°) and 4 Ca. Through its 6 Se, Ca shares edges with 5 Sr and 7 Ca, and corners with 2 Sr and 4 Ca (Ca–Se–Ca 176 to 180°).", "Another structure of this formula, one from OQMD in space group P-3m1, lies 5 meV per atom below the crystal. That structure has a formation energy of −2.344 eV per atom and 27.3 Å³ per atom, and is listed with 6 atoms in its primitive cell. On its own mesh of k-points, that structure's gap is 2.5 eV in r²SCAN+rVV10.", "No moments survive from a start with parallel spins.", "The band gap is indirect, from Γ to the zone-boundary point k = (0, 0, 1). The least direct gap lies at a point near k = (0, 0, 0.83). Here k is in the reciprocal axes of the conventional cell."]}, "run_times": {"relaxation_and_ground_state": ["The learned potential PET-MAD, first guess at the structure, which DFT may not use (6 atoms): 9 s on 4 vCPUs (Intel Xeon).", "r²SCAN+rVV10 single point, 2 runs (6 atoms): 9 s (72 k-points, spin-polarised) and 10 s (240 k-points) on 4 vCPUs (AMD EPYC).", "r²SCAN+rVV10 relaxation (6 atoms, 72 k-points, 5 steps): 10 s on 4 vCPUs (AMD EPYC).", "r²SCAN+rVV10 single point with band energies, 3 runs (6 atoms, 72 k-points): from 6 s (bands at 8 k-points) to 11 s (bands at 78 k-points) on 4 vCPUs (AMD EPYC), summing to 27 s.", "Together these used 4.3 vCPU-minutes."]}}